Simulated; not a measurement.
{"formula": "Ti5Ni4Ru", "space_group": "P4/mmm", "property": "orbital make-up of the electronic states", "method": {"name": "r²SCAN, with Löwdin's projections of the states", "program": "our DFT code", "known_error": "In our tests on 61 crystals, our DFT code and VASP agreed within 0.05 eV on a centre and 1 point on a share nine times in ten, but another choice of orbitals often changes a share by 10 to 60% of itself, and typically moves a centre by 0.1 eV, or by 0.3 for an early metal's d and 0.7 for a metal's p."}, "notes": ["Our DFT code projects the states on free atoms' orbitals, made orthogonal by Löwdin's method, and our own script averages over energy, so counts and shares are approximate.", "A shell's centre is the mean energy of the middle 80% of its filled states, over all its element's atoms, and its marks are the means around their 10% and 90% points. Its count includes its share of the bonds, so a formally empty shell has one too.", "Energies are from the Fermi level, and states are counted down to −12 eV, or −17 for Ti 3d. A shell may have gaps between its marks, so its centre is a mean and needn't be a level. Weight in a distant band can pull a mark far out, and the centre too.", "Densities of states are of both spins, and are converged to about 5%, except beside narrow peaks and in dips. Those at the Fermi level are averaged over about 0.1 eV, so beside a steep edge they take in its tail.", "The rest of the states lies in shells that aren't named, such as most elements' outer s, or in no orbital, as between the atoms. Most metals' empty p shells aren't projected on, so their neighbours' counts and shares take in part of that weight."], "values": {"filled_shells": {"Ti 3d": {"electrons_per_atom": 2.9, "centre_eV": -2.42, "lower_mark_eV": -4.3, "upper_mark_eV": -0.3}, "Ni 3d": {"electrons_per_atom": 8.8, "centre_eV": -2.54, "lower_mark_eV": -3.6, "upper_mark_eV": -1.2}, "Ru 4d": {"electrons_per_atom": 7.4, "centre_eV": -3.21, "lower_mark_eV": -4.7, "upper_mark_eV": -1.7}}, "states_at_the_fermi_level_per_eV_per_atom": 1.08, "mean_states_per_eV_per_atom_in_ranges_from_the_fermi_level": {"−1.5 to 0 eV": 0.67, "−0.3 to 0 eV": 0.95, "0 to 0.3 eV": 1.31, "0 to 1.5 eV": 1.37}, "shares_at_the_fermi_level_percent": {"Ti 3d": 60, "Ni 3d": 26, "Ru 4d": 2, "the rest": 12}, "states_at_the_fermi_level_per_eV_per_atom_of_its_element": {"Ti 3d": 1.31, "Ni 3d": 0.69, "Ru 4d": 0.25}}, "structure": {"cell": {"a": 3.029, "c": 14.794}, "sites": [["Ti", "1a", 0, 0, 0], ["Ti", "2g", 0, 0, 0.1979], ["Ti", "2g", 0, 0, 0.3967], ["Ni", "2h", 0.5, 0.5, 0.1019], ["Ni", "2h", 0.5, 0.5, 0.2983], ["Ru", "1d", 0.5, 0.5, 0.5]], "relaxed_in": "r²SCAN", "starting_structure": "a calculated one from the Alexandria database"}, "ground_state": {"method": "r²SCAN", "program": "our DFT code", "energy_above_hull_meV_per_atom": 64, "magnetic_order": "none"}, "notes_on_the_results": {"notes": ["Within 1.5 eV of the Fermi level the density of states, per eV and atom and averaged over about 0.1 eV, is highest (1.58) at +1.05 eV. Within 1.5 eV of the Fermi level it is lowest (0.36) at −1.20 eV."]}, "run_times": {"this_property": ["Our DFT code, r²SCAN single point with density of states (10 atoms, 432 k-points, 2,420-point k-mesh for the density of states): 22 s on 16 vCPUs (AMD EPYC)."]}}